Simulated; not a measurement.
{"material": "amorphous SiO₂/largely crystalline HfO₂ with an oxide layer of 50% Ag and 50% Lu, at 10.9×10¹⁴ cations/cm²", "family": "thinner and thicker dipole layers between amorphous silica and largely crystalline hafnia", "design": {"dopant": "Lu", "codopant": "Ag", "share": 50, "cations": 12}, "added_cations_1e14_per_cm2": {"Ag": 5.44, "Lu": 5.44}, "method": "Learned potentials made this structure. NEP89 quenched the two films, and PET-MAD relaxed them, and then, with every mass set to 25 u, melted the middle of the stack at 5000 K, held it at 3200 K for 4.5 ps, cooled it to 1400 K in 9 ps and then to 100 K, and relaxed it. r²SCAN at 500 eV (PAW, Γ point, dipole correction) then relaxed it for up to 12 steps, towards 0.12 eV/Å. Atoms tagged 0 stayed where the potentials put them, and those tagged 2 moved as one body. The undoped stacks' and crystalline oxides' values were calculated beforehand in the DFT code, with the same PAW files. A threshold shift is the vacuum step of a blank, which is the same stack with a layer of HfO₂, less this stack's. The blank's layer has as many cations as this one. What HSE06 adds to the blank is taken from a blank with eight. No cell was tested for whether bonds still join the silica to the hafnia.", "check_against_measurements": "At this dose the method failed its check. With La, Al and Y, mean shifts from the blank were 0.37 V off, where predicting no shift gives 0.29, though the three came out in the measured order. From the stack with no layer, which wasn't the check's zero, they were 0.20 V off. The measured values were interpolated or scaled from other doses, and the other elements and quantities are unchecked at this one. No measured shift was compared for Ag. No measured shift was compared for Lu.", "limits": "There is no silicon channel, gate metal or fixed charge, and the layer was put at the interface by hand. The potentials have no explicit long-range electrostatics. PET-MAD's energies favour large dipoles more than r²SCAN's do, so it probably exaggerates differences between layers. The slab's free faces can set its gap. The melt's height is fixed by an assumed volume for each oxide, which the added thickness mostly repeats.", "note": "This is one small glass. Its step scatters from glass to glass by 0.6 to 1.2 V, depending on the layer, so only the mean of many is a prediction. A state's shares are as the DFT code divides it among the atoms, and another division would give other shares.", "zero_of_the_shifts": "The blank only adds HfO₂ to HfO₂, which should shift nothing, yet its vacuum step lies 0.41 ± 0.05 V from that of the stack with no layer, for an unknown cause. So the zero of these shifts is unsure by about that much, and those from the blank were mostly more negative than the measured ones.", "threshold_shift_of_all_cells_V": {"mean": -1.001, "standard_error": 0.092, "cells": 122, "mean_from_the_stack_with_no_layer": -0.573}, "r2SCAN": {"vacuum_step_hafnia_less_silica_eV": -0.865, "slab_gap_eV": 2.462, "highest_filled_state_shares": {"O": 0.41, "Si": 0.01, "Hf": 0.02, "Lu": 0.02, "Ag": 0.55}, "lowest_empty_state_shares": {"O": 0.47, "Si": 0.03, "Hf": 0.02, "Lu": 0.07, "Ag": 0.4}, "threshold_shift_V": -0.604, "largest_force_left_eV_per_angstrom": 0.214, "dopants": {"Ag": {"effective_coordination_number": 2.93, "oxygen_bond_angstrom": 2.277, "share_of_its_oxygens_on_Si": 0.4, "share_of_its_oxygens_on_Hf": 0.53}, "Lu": {"effective_coordination_number": 4.78, "oxygen_bond_angstrom": 2.178, "share_of_its_oxygens_on_Si": 0.43, "share_of_its_oxygens_on_Hf": 0.52}}, "Si_O_Si_bridges": 42, "oxygens_on_one_Si": 12, "O_O_bonds": 0}, "structure_from_the_learned_potentials": {"cell_angstrom": [10.5, 10.5, 30.0], "elements": "O O Si O O O O O O O Si O O O Si Si O O Si Si O O Si Si O O Si O Si Si O Si Si Si Si Si O Si Si O Si O Si O O O O O Si O O O O O O Si O O O O O O O Si O O Si O O O O O O Hf Hf Hf O O O Hf O O O O O Hf O O O Hf Hf Hf O O O Hf O O O O O Hf O O O O O O O Hf O O O O Hf O Hf O O Hf Hf O O O Hf O O O O O Hf O Hf Hf Hf Hf O Hf O O O Hf O Hf O O O Lu Ag O O Lu O Lu O Lu Ag O O Ag O Ag Ag Lu O Ag Lu O", "tags": "101000101101001011110110100000111000111111111010111100001000001000010111221122212111221111121222212112122121221211111212211122222221111211122221111111111111111111111111", "positions_angstrom": [[8.687, 8.499, 10.122], [10.096, 2.97, 6.128], [0.563, 9.915, 11.295], [10.276, 7.886, 8.252], [8.275, 9.634, 7.608], [0.673, 5.413, 7.37], [0.388, 4.171, 10.845], [6.567, 9.819, 5.463], [1.216, 6.387, 9.806], [0.64, 8.452, 12.11], [7.968, 6.648, 6.477], [8.628, 3.032, 11.053], [10.433, 0.871, 7.673], [6.603, 4.826, 8.47], [8.202, 9.235, 11.458], [10.237, 1.318, 6.118], [7.849, 4.318, 13.41], [6.444, 4.416, 11.125], [5.833, 1.339, 13.562], [1.688, 5.115, 10.664], [8.426, 7.992, 5.622], [3.354, 2.245, 11.298], [7.444, 3.469, 12.1], [3.906, 7.888, 8.028], [2.309, 5.567, 12.061], [9.047, 0.356, 5.494], [1.273, 0.52, 8.504], [5.052, 3.951, 6.648], [8.095, 9.594, 5.996], [8.754, 8.41, 8.56], [6.309, 6.863, 10.305], [5.427, 8.157, 10.778], [3.118, 2.679, 9.742], [2.573, 0.771, 5.964], [4.541, 2.48, 7.099], [5.128, 10.182, 6.129], [1.85, 0.169, 11.941], [0.353, 3.31, 16.999], [10.07, 8.243, 13.384], [8.494, 8.319, 12.794], [6.979, 5.458, 9.933], [6.581, 9.334, 11.19], [2.994, 1.195, 12.519], [2.798, 4.268, 9.795], [0.373, 9.607, 16.852], [2.347, 10.496, 7.4], [6.637, 2.097, 12.361], [4.578, 6.407, 7.879], [9.461, 4.047, 10.109], [9.466, 10.36, 11.547], [8.597, 5.438, 10.122], [6.774, 0.236, 14.264], [7.896, 7.128, 8.046], [5.435, 1.147, 6.81], [3.135, 2.264, 6.303], [9.962, 4.317, 7.091], [10.144, 9.536, 14.354], [4.354, 2.448, 8.705], [2.32, 7.533, 7.789], [6.473, 6.124, 6.12], [8.878, 5.3, 6.367], [1.109, 0.936, 5.283], [4.38, 8.451, 9.522], [0.96, 6.769, 8.264], [9.624, 3.639, 8.538], [4.681, 8.892, 7.014], [5.628, 5.337, 7.271], [1.834, 1.859, 9.209], [3.78, 10.468, 5.205], [3.815, 8.996, 19.39], [2.77, 8.852, 14.625], [0.879, 9.968, 9.695], [5.67, 5.646, 22.785], [6.924, 2.144, 24.366], [8.534, 3.94, 19.466], [7.238, 10.366, 18.584], [8.393, 5.648, 22.971], [5.67, 2.145, 22.784], [5.632, 0.395, 24.741], [3.038, 7.16, 19.231], [5.631, 7.401, 24.74], [6.641, 8.993, 16.804], [9.862, 5.668, 18.886], [7.049, 3.831, 20.923], [0.378, 3.897, 24.733], [9.509, 7.396, 23.259], [1.727, 4.077, 17.384], [9.243, 9.441, 18.966], [9.753, 4.101, 21.042], [10.296, 0.605, 17.973], [6.05, 1.965, 20.598], [6.927, 9.143, 24.366], [6.932, 0.086, 20.665], [3.145, 2.147, 22.98], [5.673, 9.142, 22.783], [9.507, 3.896, 23.258], [0.378, 0.396, 24.733], [9.594, 7.436, 21.196], [8.394, 9.146, 22.972], [4.54, 3.686, 17.246], [6.751, 5.809, 16.037], [4.257, 7.399, 23.271], [2.19, 5.372, 19.98], [8.074, 7.395, 24.789], [2.819, 3.897, 24.793], [0.621, 1.778, 16.438], [5.631, 3.899, 24.741], [9.994, 4.264, 16.016], [8.072, 3.896, 24.785], [1.67, 9.145, 24.366], [2.168, 7.166, 17.493], [0.377, 7.396, 24.733], [4.658, 7.248, 21.126], [2.997, 0.223, 16.975], [5.745, 5.416, 20.537], [4.57, 3.773, 20.625], [3.239, 0.38, 18.882], [0.421, 5.64, 22.777], [7.207, 5.571, 19.05], [1.671, 5.644, 24.365], [6.926, 5.646, 24.366], [8.82, 7.336, 16.645], [4.394, 0.472, 21.121], [4.469, 0.63, 12.939], [9.508, 0.397, 23.26], [3.142, 9.149, 22.98], [2.818, 0.397, 24.795], [3.143, 5.648, 22.979], [0.417, 2.144, 22.778], [8.074, 0.395, 24.788], [4.259, 0.397, 23.272], [1.162, 7.744, 19.858], [7.1, 7.085, 17.569], [10.424, 9.297, 20.667], [5.407, 9.184, 20.705], [4.259, 3.899, 23.269], [10.275, 6.811, 14.082], [3.287, 4.038, 18.718], [1.212, 10.468, 19.396], [0.42, 9.142, 22.778], [8.391, 2.146, 22.972], [1.672, 2.146, 24.365], [2.817, 7.397, 24.794], [0.307, 5.857, 20.604], [4.558, 5.843, 18.868], [3.717, 5.661, 14.493], [5.419, 2.552, 14.578], [1.635, 10.494, 15.291], [4.474, 4.842, 12.029], [6.612, 8.411, 19.246], [2.747, 2.253, 19.297], [5.193, 4.465, 15.477], [2.271, 1.723, 13.866], [2.972, 7.318, 13.249], [7.561, 2.079, 19.195], [0.114, 7.69, 17.821], [2.579, 3.82, 14.066], [5.35, 0.762, 18.726], [10.0, 2.83, 18.348], [1.211, 2.255, 20.804], [8.43, 0.548, 17.055], [4.861, 1.452, 16.475], [4.632, 9.084, 15.779], [8.178, 9.754, 15.418], [9.69, 0.463, 21.236], [1.73, 5.875, 15.75], [8.756, 5.518, 14.96], [4.574, 7.814, 12.076]]}, "structure_after_r2SCAN": {"cell_angstrom": [10.5, 10.5, 30.0], "elements": "O O Si O O O O O O O Si O O O Si Si O O Si Si O O Si Si O O Si O Si Si O Si Si Si Si Si O Si Si O Si O Si O O O O O Si O O O O O O Si O O O O O O O Si O O Si O O O O O O Hf Hf Hf O O O Hf O O O O O Hf O O O Hf Hf Hf O O O Hf O O O O O Hf O O O O O O O Hf O O O O Hf O Hf O O Hf Hf O O O Hf O O O O O Hf O Hf Hf Hf Hf O Hf O O O Hf O Hf O O O Lu Ag O O Lu O Lu O Lu Ag O O Ag O Ag Ag Lu O Ag Lu O", "tags": "101000101101001011110110100000111000111111111010111100001000001000010111221122212111221111121222212112122121221211111212211122222221111211122221111111111111111111111111", "positions_angstrom": [[8.636, 8.494, 10.106], [10.096, 2.97, 6.128], [0.475, 9.922, 11.262], [10.276, 7.886, 8.252], [8.275, 9.634, 7.608], [0.673, 5.413, 7.37], [0.338, 4.162, 10.85], [6.567, 9.819, 5.463], [1.187, 6.376, 9.801], [0.553, 8.422, 11.979], [7.968, 6.648, 6.477], [8.533, 3.026, 11.023], [10.433, 0.871, 7.673], [6.603, 4.826, 8.47], [8.116, 9.246, 11.414], [10.237, 1.318, 6.118], [7.59, 4.392, 13.27], [6.304, 4.377, 11.007], [5.738, 1.322, 13.536], [1.647, 5.105, 10.67], [8.426, 7.992, 5.622], [3.298, 2.235, 11.274], [7.283, 3.453, 12.006], [3.906, 7.888, 8.028], [2.244, 5.587, 12.064], [9.047, 0.356, 5.494], [1.273, 0.52, 8.504], [5.052, 3.951, 6.648], [8.095, 9.594, 5.996], [8.754, 8.41, 8.56], [6.272, 6.874, 10.301], [5.384, 8.166, 10.766], [3.103, 2.692, 9.728], [2.573, 0.771, 5.964], [4.541, 2.48, 7.099], [5.128, 10.182, 6.129], [1.726, 0.187, 11.96], [-0.191, 3.412, 16.738], [9.972, 8.19, 13.232], [8.389, 8.23, 12.678], [6.932, 5.466, 9.928], [6.507, 9.367, 11.132], [2.884, 1.228, 12.501], [2.763, 4.273, 9.797], [-0.238, 9.83, 16.555], [2.347, 10.496, 7.4], [6.479, 2.094, 12.298], [4.578, 6.407, 7.879], [9.409, 4.041, 10.113], [9.375, 10.369, 11.499], [8.547, 5.435, 10.146], [6.694, 0.173, 14.108], [7.896, 7.128, 8.046], [5.435, 1.147, 6.81], [3.135, 2.264, 6.303], [9.962, 4.317, 7.091], [10.003, 9.518, 14.13], [4.354, 2.448, 8.705], [2.32, 7.533, 7.789], [6.473, 6.124, 6.12], [8.878, 5.3, 6.367], [1.109, 0.936, 5.283], [4.344, 8.464, 9.514], [0.96, 6.769, 8.264], [9.624, 3.639, 8.538], [4.681, 8.892, 7.014], [5.628, 5.337, 7.271], [1.826, 1.872, 9.177], [3.78, 10.468, 5.205], [3.191, 8.995, 19.138], [2.523, 8.948, 14.512], [0.855, 9.977, 9.68], [4.932, 5.676, 22.486], [6.186, 2.174, 24.067], [7.736, 3.894, 19.177], [6.668, 10.376, 18.342], [7.655, 5.678, 22.672], [4.932, 2.174, 22.485], [4.894, 0.425, 24.442], [2.406, 7.163, 19.081], [4.893, 7.431, 24.441], [6.369, 8.972, 16.708], [8.969, 6.119, 18.484], [6.326, 3.783, 20.667], [-0.36, 3.926, 24.434], [8.771, 7.426, 22.96], [1.18, 4.195, 17.09], [8.641, 9.342, 18.645], [9.009, 4.197, 20.666], [9.743, 0.794, 17.773], [5.36, 1.929, 20.351], [6.189, 9.173, 24.067], [6.283, 0.118, 20.456], [2.407, 2.177, 22.681], [4.935, 9.171, 22.484], [8.769, 3.926, 22.959], [-0.36, 0.426, 24.434], [8.865, 7.49, 20.913], [7.656, 9.175, 22.673], [4.046, 3.655, 17.158], [6.584, 5.793, 16.111], [3.519, 7.429, 22.972], [1.387, 5.368, 19.676], [7.336, 7.424, 24.49], [2.081, 3.926, 24.494], [0.127, 1.876, 16.241], [4.893, 3.928, 24.442], [9.463, 4.305, 15.728], [7.334, 3.926, 24.486], [0.932, 9.175, 24.067], [1.695, 7.262, 17.269], [-0.361, 7.426, 24.434], [3.934, 7.272, 20.856], [2.461, 0.258, 16.816], [5.032, 5.41, 20.322], [3.821, 3.798, 20.485], [2.632, 0.397, 18.727], [-0.317, 5.67, 22.478], [6.5, 5.534, 18.878], [0.933, 5.674, 24.066], [6.188, 5.676, 24.067], [8.54, 7.555, 16.148], [3.702, 0.497, 20.82], [4.329, 0.644, 12.96], [8.77, 0.427, 22.961], [2.404, 9.179, 22.681], [2.08, 0.427, 24.496], [2.405, 5.678, 22.68], [-0.321, 2.174, 22.479], [7.336, 0.425, 24.489], [3.521, 0.427, 22.972], [0.525, 7.782, 19.635], [7.073, 7.104, 17.593], [9.748, 9.322, 20.381], [4.784, 9.179, 20.408], [3.521, 3.928, 22.97], [10.201, 6.762, 13.916], [2.639, 4.052, 18.499], [0.59, 10.443, 19.145], [-0.318, 9.171, 22.479], [7.653, 2.175, 22.673], [0.934, 2.176, 24.066], [2.079, 7.426, 24.494], [-0.477, 5.944, 20.248], [3.84, 5.795, 18.708], [3.681, 5.71, 14.44], [5.351, 2.518, 14.596], [1.264, 10.583, 15.069], [4.533, 4.956, 12.222], [6.078, 8.357, 19.096], [2.038, 2.267, 19.031], [5.022, 4.446, 15.531], [2.109, 1.815, 13.795], [2.882, 7.365, 13.213], [6.898, 2.077, 18.92], [-0.297, 7.91, 17.486], [2.448, 3.905, 13.976], [4.748, 0.686, 18.501], [9.411, 2.989, 18.084], [0.465, 2.319, 20.502], [7.923, 0.666, 16.925], [4.139, 1.48, 16.111], [4.386, 9.089, 15.662], [8.053, 9.692, 15.372], [8.997, 0.505, 20.895], [1.353, 5.986, 15.478], [8.41, 5.708, 14.737], [4.53, 7.816, 12.063]]}, "run_times": ["melt and quench of 2 cells with the learned potential PET-MAD, 64 runs (168 atoms): 2,308 to 5,326 s each on 4 vCPUs (AMD EPYC, Intel Xeon).", "r²SCAN relaxation, 125 runs (168 atoms): 147 to 1,434 s each on 16 vCPUs (AMD EPYC, Intel Xeon).", "HSE06 single point, 4 runs (168 atoms): 546 to 1,213 s each on 16 vCPUs (AMD EPYC, Intel Xeon)."]}